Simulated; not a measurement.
{"formula": "Zr5Ga6", "space_group": "Cmmm", "property": "orbital make-up of the electronic states", "method": {"name": "r²SCAN, with Löwdin's projections of the states", "program": "our DFT code", "known_error": "In our tests on 61 crystals, our DFT code and VASP agreed within 0.05 eV on a centre and 1 point on a share nine times in ten, but another choice of orbitals often changes a share by 10 to 60% of itself, and typically moves a centre by 0.1 eV, or by 0.3 for an early metal's d and 0.7 for a metal's p."}, "notes": ["Our DFT code projects the states on free atoms' orbitals, made orthogonal by Löwdin's method, and our own script averages over energy, so counts and shares are approximate.", "A shell's centre is the mean energy of the middle 80% of its filled states, over all its element's atoms, and its marks are the means around their 10% and 90% points. Its count includes its share of the bonds, so a formally empty shell has one too.", "Energies are from the Fermi level, and states are counted down to −17 eV. A shell may have gaps between its marks, so its centre is a mean and needn't be a level. Weight in a distant band can pull a mark far out, and the centre too.", "Densities of states are of both spins, and are converged to about 5%, except beside narrow peaks and in dips. Those at the Fermi level are averaged over about 0.1 eV, so beside a steep edge they take in its tail.", "The rest of the states lies in shells that aren't named, such as most elements' outer s, or in no orbital, as between the atoms. Most metals' empty p shells aren't projected on, so their neighbours' counts and shares take in part of that weight."], "values": {"filled_shells": {"Zr 4d": {"electrons_per_atom": 3.0, "centre_eV": -1.56, "lower_mark_eV": -5.2, "upper_mark_eV": -0.3}, "Ga 4s": {"electrons_per_atom": 1.0, "centre_eV": -6.89, "lower_mark_eV": -9.3, "upper_mark_eV": -3.2}, "Ga 4p": {"electrons_per_atom": 2.4, "centre_eV": -2.68, "lower_mark_eV": -7.0, "upper_mark_eV": -0.8}}, "states_at_the_fermi_level_per_eV_per_atom": 0.51, "mean_states_per_eV_per_atom_in_ranges_from_the_fermi_level": {"−1.5 to 0 eV": 0.82, "−0.3 to 0 eV": 0.57, "0 to 0.3 eV": 0.4, "0 to 1.5 eV": 0.35}, "shares_at_the_fermi_level_percent": {"Zr 4d": 82, "Ga 4p": 15, "Ga 4s": 1, "the rest": 3}, "states_at_the_fermi_level_per_eV_per_atom_of_its_element": {"Zr 4d": 0.92, "Ga 4s": 0.005, "Ga 4p": 0.14}}, "structure": {"cell": {"a": 3.87, "b": 27.686, "c": 3.876}, "sites": [["Zr", "2a", 0, 0, 0], ["Zr", "4i", 0, 0.3812, 0], ["Zr", "4j", 0, 0.1964, 0.5], ["Ga", "4i", 0, 0.2794, 0], ["Ga", "4j", 0, 0.0952, 0.5], ["Ga", "4j", 0, 0.4578, 0.5]], "relaxed_in": "r²SCAN", "starting_structure": "a calculated one from the Alexandria database"}, "ground_state": {"method": "r²SCAN", "program": "our DFT code", "energy_above_hull_meV_per_atom": 22, "magnetic_order": "none"}, "notes_on_the_results": {"notes": ["Within 1.5 eV of the Fermi level the density of states, per eV and atom and averaged over about 0.1 eV, is highest (1.10) at −1.40 eV. It stays above half of that from −2.08 to −0.08 eV, which reaches beyond those 1.5 eV. Within 1.5 eV of the Fermi level it is lowest (0.22) at +0.90 eV."]}, "run_times": {"this_property": ["Our DFT code, r²SCAN single point with density of states (11 atoms, 9×9×9 k-mesh, 17×17×17 k-mesh for the density of states): 79 s on 16 vCPUs (AMD EPYC)."]}}